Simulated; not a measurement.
{"formula": "PbCo2V2O8", "space_group": "I4_1cd", "property": "electric field gradients and quadrupole couplings", "method": {"name": "r²SCAN+U (U = 2.3 eV on Co and 1 eV on V)", "program": "dft", "known_error": "In our tests on 74 crystals, none a known magnet or with a U, 83 quadrupole couplings lay typically 10% from the measured ones, but small ones can be far off, and in four salts with nearly degenerate d orbitals Fe's Mössbauer splittings were mostly 1.6 to 3 times too large."}, "notes": ["The gradients are for atoms at rest. Vzz is the tensor's principal value of largest size. A coupling is the size of eQVzz/h, for the isotope's tabulated quadrupole moment Q (Stone, IAEA, INDC(NDS)-0833, 2021). A site's number counts its element's sites in the structure's order.", "Spin–orbit coupling is left out, which can move the gradients at and beside Pb. In our tests it moved some heavy elements' by next to nothing, and Bi's in Bi₂Se₃ by over half.", "We haven't compared a gradient at Pb with measurement, so the known error doesn't cover it.", "The gradients are those of the magnetic state, whose order, uneven filling of the orbitals or slight distortion can give a site a gradient or an asymmetry that the structure's symmetry forbids. Where it makes a site's atoms differ, the largest is given. An NQR line leaves out the hyperfine field of that order, which would split it.", "The remaining notes are on the crystal's structure and ground state.", "In our tests on oxides, the gap in r²SCAN with a U missed measured ones by 0.5 eV on average, and was about as often too wide as too narrow.", "r²SCAN+U can choose the wrong magnetic order, or give one to a crystal that really has none."], "caution": "Some of these results are doubtful; see the notes after them.", "values": {"sites": {"Pb": {"Vzz_1e21_V_per_m2": -9.84, "asymmetry": 0.94}, "Co": {"Vzz_1e21_V_per_m2": 9.99, "asymmetry": 0.24, "isotope": "59Co", "quadrupole_coupling_size_MHz": 101, "highest_NQR_line_MHz": 21.6}, "V": {"Vzz_1e21_V_per_m2": 1.6, "asymmetry": 0.29, "Vzz_axis": "towards a neighbouring O", "isotope": "51V", "quadrupole_coupling_size_MHz": 2.01, "highest_NQR_line_MHz": 0.427}, "O1": {"Vzz_1e21_V_per_m2": 2.6, "asymmetry": 0.94, "isotope": "17O", "quadrupole_coupling_size_MHz": 1.61, "highest_NQR_line_MHz": 0.43}, "O2": {"Vzz_1e21_V_per_m2": 2.96, "asymmetry": 0.86, "isotope": "17O", "quadrupole_coupling_size_MHz": 1.84, "highest_NQR_line_MHz": 0.497}, "O3": {"Vzz_1e21_V_per_m2": 3.52, "asymmetry": 0.49, "isotope": "17O", "quadrupole_coupling_size_MHz": 2.18, "highest_NQR_line_MHz": 0.626}, "O4": {"Vzz_1e21_V_per_m2": 3.57, "asymmetry": 0.76, "isotope": "17O", "quadrupole_coupling_size_MHz": 2.21, "highest_NQR_line_MHz": 0.608}}}, "structure": {"cell": {"a": 12.371, "c": 8.479}, "sites": [["Pb", "8a", 0, 0, 0], ["Co", "16b", 0.1678, 0.1718, 0.333], ["V", "16b", 0.0795, 0.2634, 0.9644], ["O", "16b", 0.0018, 0.1758, 0.3657], ["O", "16b", 0.0049, 0.3528, 0.5608], ["O", "16b", 0.1569, 0.1874, 0.0925], ["O", "16b", 0.1606, 0.3292, 0.8284]], "relaxed_in": "r²SCAN+U (U = 2.3 eV on Co and 1 eV on V)", "starting_structure": "a calculated one from the Materials Project"}, "ground_state": {"method": "r²SCAN+U", "program": "dft", "energy_above_hull_meV_per_atom": 0, "magnetic_order": "antiferromagnetic"}, "notes_on_the_results": {"notes": ["By Löwdin's projections, V's d orbitals hold 3.24 electrons, and dxy + dx²−y² − (dxz + dyz)/2 − dz² is 0.00, with z along the axis of Vzz. These counts move charge from anions to cations, so they compare only between sites with like neighbours, and to about 0.03 electron. A positive imbalance makes Vzz more positive, but uneven p orbitals, which aren't counted, often outweigh it.", "Where the asymmetry is near 1, Vzz's sign and axis say little.", "The remaining notes are on the crystal's structure and ground state.", "The electrons with a U may settle in several states, and this is the lowest that a search found in this cell."]}, "run_times": {"this_property": ["r²SCAN+U single point with electric field gradients (52 atoms, 81 k-points, spin-polarised): 3.5 min on 16 vCPUs (Intel Xeon).", "r²SCAN+U single point (52 atoms, 81 k-points, spin-polarised): 6.0 min on 16 vCPUs (Intel Xeon).", "Together these used 2.5 vCPU-hours."]}}